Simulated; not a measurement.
{"formula": "Cr2AsTe6", "space_group": "P-31m", "property": "one free layer's structure and bands, and the energy to peel it off the crystal", "method": {"name": "r²SCAN+rVV10", "program": "dft", "known_error": "Layers with moments or a Hubbard U are all but untested against measurement, and in our tests of r²SCAN+rVV10 on others its exfoliation energies lay within the wide scatter of measurements for three crystals and 35% under the one measurement for a fourth, and of gapless layers only graphene has been compared, whose work function it put 0.3 eV too low."}, "notes": ["Energies are for each Å² that the layer has in the crystal.", "The layer's values leave out spin–orbit coupling.", "The free layer keeps the order of spins that it has within the crystal, though the crystal as a whole is antiferromagnetic, and no other was tried.", "r²SCAN can give a metal moments that the real one lacks, so the layer's may be false, and so may the bands that it has with them.", "The shortest contact between the crystal's layers is Te–Te.", "The layer was relaxed with about 14 Å of vacuum between its images, keeping its symmetry, and wasn't tested for distortions or unstable vibrations. Its cell is converged to about 0.3% by its stress, with any steps made between relaxations in fixed cells.", "The space group and the ground state are the bulk crystal's, as are the sizes of the errors in the later notes, though their warnings about the method hold for the layer too.", "The remaining notes are on the crystal's structure and ground state.", "r²SCAN+rVV10 can give a metal moments that are too large, or that the real one lacks, and can choose the wrong order."], "caution": "Some of these results are doubtful; see the notes after them.", "structure": {"free_layer": {"layer_group_in_its_standard_setting": "p-31m", "cell": {"a": 6.58, "b": 6.58, "gamma": 120.0}, "columns": ["element", "x", "y", "height_Å", "moment_within_its_sphere_μB"], "atoms": [["Cr", 0.3333, 0.6667, 0.0, 2.94], ["Cr", 0.6667, 0.3333, 0.0, 2.94], ["As", 0.0, 0.0, 0.0, 0.03], ["Te", 0.0, 0.6497, -1.64, -0.15], ["Te", 0.3503, 0.3503, -1.64, -0.15], ["Te", 0.6497, 0.0, -1.64, -0.15], ["Te", 0.0, 0.3503, 1.64, -0.15], ["Te", 0.3503, 0.0, 1.64, -0.15], ["Te", 0.6497, 0.6497, 1.64, -0.15]], "relaxed_in": "r²SCAN+rVV10"}, "bulk_crystal": {"cell": {"a": 7.015, "c": 5.568}, "sites": [["Cr", "2c", "1/3", "2/3", 0], ["As", "1a", 0, 0, 0], ["Te", "6k", 0.3522, 0, 0.2651]], "relaxed_in": "r²SCAN+rVV10", "starting_structure": "a calculated one from the Alexandria database"}}, "values": {"exfoliation_energy_meV_per_Å2": 31.7, "exfoliation_energy_meV_per_atom": 150, "exfoliation_energy_without_relaxing_the_layer_meV_per_Å2": 40.9, "layer_band_gap_eV": 0.0, "layer_states_at_fermi_level_per_eV_per_atom": 0.46, "layer_work_function_eV": 5.45, "layer_magnetic_order": "ferromagnetic", "layer_net_moment_μB_per_formula_unit": 4.82, "layer_thickness_between_outermost_nuclei_Å": 3.28, "layer_strain_when_freed_percent": -6.2, "layer_spacing_in_the_crystal_Å": 5.57, "shortest_contact_between_layers_Å": 3.34}, "ground_state": {"method": "r²SCAN+rVV10", "program": "dft", "energy_above_hull_meV_per_atom": 32, "magnetic_order": "antiferromagnetic"}, "notes_on_the_results": {"notes": ["The layer's energy falls unusually far as it relaxes. That may mean that its electrons have settled in another state than the crystal's, and then its values are false."]}, "run_times": {"this_property": ["r²SCAN+rVV10 single point, 9 runs (spin-polarised): from 9 s (9 atoms, 64 k-points, cell with vacuum) to 3.3 min (18 atoms, 384 k-points) on 16 vCPUs (AMD EPYC), summing to 14 min.", "r²SCAN+rVV10 relaxation in a fixed cell, 6 runs (9 atoms, 64 k-points, spin-polarised, cell with vacuum): from 14 s to 19 s (both of those: 4 steps) on 16 vCPUs (AMD EPYC), summing to 92 s.", "r²SCAN+rVV10 single point with band energies (9 atoms, 81 k-points, bands at 54 k-points, spin-polarised, cell with vacuum): 19 s on 16 vCPUs (AMD EPYC).", "Together these used 4.1 vCPU-hours."]}}